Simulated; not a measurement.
{"formula": "PtO2", "space_group": "P6_3mc", "property": "point defect", "of": {"defect": "interstitial Pt"}, "method": {"name": "HSE06 supercell at one k-point, with the atoms held where r²SCAN+rVV10 left them after a search in PBEsol, and corrected for its size", "program": "VASP 6.6.1, with our DFT code for the band gap and the permittivities, and pydefect 0.10.1 for the correction"}, "notes": ["Charges from +4 to −2 were calculated, in a supercell of 72 atoms whose images lie 10.3 Å apart. There, at one mean-value k-point, away from Γ, VASP relaxed 29 defect structures with PBEsol, and then, with r²SCAN+rVV10, the best at each charge that the defect held. A relaxation stops, often at its first step in the second functional, once it is predicted to gain under 4 meV more in the first or 8 meV in the second, and that gain is counted. One that runs out of steps may have up to 50 meV left. The size correction (after Kumagai and Oba) uses a static permittivity of 3.7 to 12.9 by axis.", "Where Pt has a partly filled d or f shell, its levels are less sure, since its structures and spins come from semilocal functionals, and a hybrid too can misplace such a shell. This method has missed carriers that trap themselves on low-spin Co in its oxides, so it may miss one on Pt here, and a level near a band edge may in truth be deeper.", "Each charge's spin was chosen at a k-point that splits degenerate levels, and in PBEsol unless another came close there, so a higher one may be the true one. Only its likeliest places were calculated, so a lower one may have been missed. Only the nearest neighbours are listed, so longer bonds may be left out.", "In such a compound of Pt, HSE06's gap may be too wide as well as too narrow, and the levels' depths err with it.", "The remaining notes are on the crystal's structure and ground state.", "In our tests on compounds of Rh, Ir, Pd, Pt or Au with oxygen or a halogen, the gap in r²SCAN+rVV10 was typically 30 to 50% narrower than HSE06's, which may itself be too wide."], "caution": "Some of these results are doubtful; see the notes after them.", "structure": {"cell": {"a": 3.118, "c": 8.246}, "sites": [["Pt", "2b", "1/3", "2/3", 0], ["O", "2a", 0, 0, 0.1133], ["O", "2b", "1/3", "2/3", 0.387]], "relaxed_in": "r²SCAN+rVV10", "starting_structure": "a calculated one from the Materials Project"}, "values": {"host_band_gap_eV": 3.04, "stable_charges": null, "transition_levels": [{"charges": "+3/+2", "above_valence_band_eV": 0.6, "below_conduction_band_eV": 2.44}, {"charges": "+2/+1", "above_valence_band_eV": 1.02, "below_conduction_band_eV": 2.03}, {"charges": "+1/0", "above_valence_band_eV": 1.82, "below_conduction_band_eV": 1.22}, {"charges": "0/-2", "above_valence_band_eV": null, "below_conduction_band_eV": null}]}, "ground_state": {"method": "r²SCAN+rVV10", "program": "our DFT code", "energy_above_hull_meV_per_atom": 73, "magnetic_order": "none"}, "notes_on_the_results": {"notes": ["VASP then ran HSE06 on six of the defect's structures and on the perfect cell, with the atoms held. Those are the states that were stable in r²SCAN or might become so, with any other spin that lay lowest in PBEsol but that neither of the two could hold, and the hybrid hasn't tested any other charge. The valence-band top is the perfect cell's highest level, moved by r²SCAN's step from its k-point to the true top, and the gap of 3.0 eV is HSE06's by our DFT code. These values leave out spin–orbit coupling, which widens the ground state's gap by 0.02 eV.", "The study in r²SCAN has these doubts. At a charge of −2, but for the move of the conduction-band bottom to HSE06's, electrons are bound hardly more deeply than in the perfect crystal, if at all, and may lie on the host. So that charge isn't counted. The charge −1 misses being stable by 0.34 eV. But its electron is taken to move with the conduction-band bottom from r²SCAN to HSE06, which adds 0.52 eV, while those at −2 aren't, in much the same structure. So it may be stable, and its energy and levels aren't settled. Whether a charge more negative than 0 is stable isn't known, since that turns on an energy that this method can't give. The hybrid ran only on its structures, so a level beside a charge of −2 isn't settled here either.", "As the Fermi level rises through the gap, the defect's charge seems to go from +3 to +2, then +1, then 0, then −2. (+3/+2) lies 0.60 eV above the valence-band top and 2.44 eV below the conduction-band bottom. (+2/+1) lies 1.02 eV above the valence-band top and 2.03 eV below the conduction-band bottom. (+1/0) lies 1.82 eV above the valence-band top and 1.22 eV below the conduction-band bottom. (0/−2) isn't settled, and came out 2.65 eV above the valence-band top and 0.40 eV below the conduction-band bottom. It takes more than one electron at once, but there the charge −1 lies 0.04 eV higher, so near that a negative U isn't shown.", "Counting from the valence-band top, the study from r²SCAN+rVV10's energies, in the same gap, has (+3/+2) at 0.86 eV; (+2/+1) at 1.05 eV; (+1/0) at 2.05 eV; (0/−2) at 2.67 eV. Not all of that study's levels are settled.", "At a charge of +3, with one unpaired electron and 80% of the atoms' spin on one Pt and one O, it has 6 O at 2.00 to 2.27 Å, and one Pt atom has moved 1.4 Å away from it. At a charge of +2, with two unpaired electrons and 72% of the atoms' spin on two Pt and one O, it has 6 O at 2.01 to 2.28 Å, and one Pt atom has moved 1.4 Å away from it. At a charge of +1, with one unpaired electron and 50% of the atoms' spin on one Pt, it has 6 O at 2.03 to 2.45 Å, and one Pt atom has moved 1.4 Å away from it. At a charge of 0, it has 2 O at 1.83 to 1.94 Å, and one O atom has moved 0.9 Å away from it. At a charge of −2, with two unpaired electrons and 58% of the atoms' spin on two Pt, it has 2 O at 1.84 to 1.94 Å, and one O atom has moved 0.8 Å off its site.", "At a charge of +3, HSE06 leaves a force of 0.9 eV/Å, net of any in the perfect cell, on an atom, so that state might gain up to some tenths of an eV by relaxing.", "The remaining notes are on the crystal's structure and ground state.", "The crystal lies 73 meV per atom above another structure of this formula, a measured one (COD 1530633) in space group Pnnm."], "on_the_method": {"known_error": "This sort of defect wasn't checked systematically, but donors' levels deeper than 0.1 eV were 0.3 eV from measured ones on average, and anion vacancies' 0.5 eV."}}, "run_times": {"this_property": ["Our DFT code, r²SCAN single point, 2 runs (6 atoms): 5 s (192 k-points) and 7 s (720 k-points) on 4 vCPUs (AMD EPYC).", "Our DFT code, r²SCAN single point with band energies, 3 runs (6 atoms, 192 k-points): from 6 s (bands at 30 k-points) to 8 s (bands at 89 k-points) on 4 vCPUs (AMD EPYC), summing to 20 s.", "Our DFT code, HSE06 single point with band energies (6 atoms, 192 k-points, bands at 5 k-points): 35 s on 16 vCPUs (Intel Xeon).", "Our DFT code, r²SCAN single point with band energies (6 atoms, 324 k-points, bands at 4 k-points): 9 s on 4 vCPUs (Intel Xeon).", "Our DFT code, r²SCAN DFPT Γ-point phonons, permittivity and Born charges with their ground state (6 atoms, 324 k-points, further k-points of its own for the field's response): 71 s on 4 vCPUs (Intel Xeon).", "pydefect, finite-size charge corrections, 37 runs: 1 to 3 s each on 4 vCPUs, summing to 84 s.", "Its runs, timed or not, include those on the perfect crystal, and the semilocal search for the defect's structures."]}}